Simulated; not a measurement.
{"property": "binding of a point defect to a dislocation", "host": "InP", "host_structure": "zinc-blende", "dislocation": "perfect screw dislocation", "burgers_vector": "1/2⟨110⟩, 4.18 Å long", "line": "⟨110⟩", "form": "glide set, reconstructed with a double period, which in r²SCAN lies 0.01 eV/Å above the lowest form found", "defect": "P vacancy", "series": ["Substitutes for P, and its vacancy, at the perfect screw dislocation (glide set) in InP, by defect", "P vacancy at the dislocations of InP, by dislocation"], "definition": "The defect's energy in the perfect crystal less that at its best place found at the core, each over the same cell without it, so that a positive value means attraction. The defect is defined by the atoms added and removed, and may take any shape. The main value has the Fermi level at the middle of each method's own gap, and on each side the charge that HSE06 makes stable there, among those found. The cores' own bands keep their filling.", "cell": "A periodic cell of 576 atoms, 16.7 Å long along the line, has two straight dislocations of opposite sign. Each lies 20 Å from the nearest other, and the cell was strained to cancel its mean stress, except along the line. They were begun undissociated, and the cell is too small for widely split partials. One dislocation takes the defect.", "method": "Plane-wave PAW DFT in our DFT code, at 0 K, with no vibrations or spin–orbit coupling. Every run has a cutoff of 330 eV (the middle of its fade, and below the program's default for many elements) and Gaussian smearing of 0.01 eV. r²SCAN relaxed the structures, at its own lattice. The values in HSE06 and a dielectric-dependent r²SCAN hybrid (10.3% exact exchange, which is 1/ε∞ in r²SCAN) are single points on those. Each supercell's energy follows our DFT code's search for lower electronic states, magnetic ones included. The reference is a perfect supercell of 576 atoms with the same length along the line. Forces are under 0.02 eV/Å, at the k-point (¼, ¼, ¼). Charged cells have Kumagai and Oba's correction, with r²SCAN's static permittivity (a mean of 12.7), and the two cells are aligned by the potential at the atoms farthest from the cores. A charge counts only where our own test finds its carriers bound to the defect, and not spread through the cell or along a core. A carrier that only a hybrid's own relaxation would trap is missed.", "search": "At the core the learned potential PET-MAD made 62 relaxations, from unlike sites and from random leaps. At each charge of the main search another learned potential relaxed 42 starts. In 160 more in all, a neighbour had filled the vacancy. DFT relaxed 46 structures: the lowest of those and some sites picked for their strain or bonding, and at other charges its own lowest and some with a bond opened. The perfect crystal was searched likewise, with 29 in DFT.", "known_errors": "This kind of calculation missed its small check against measurements. In Si, r²SCAN binds neutral O 44% and neutral B 90% more strongly than measured, and neutral Au 53% more weakly, though measurements average over sites. A weaker check of sites, mostly against images of nitride alloys, passed with 9 of 10: in eight cases in GaN, AlN and diamond (four from one experiment) r²SCAN puts the solute on the observed side of the core, as its size alone would, and in GaN it picks the dislocation that gathers more Al, but not the one that gathers more Mg. Binding energies in other hosts, and the charge levels, are unchecked. In 15 repeats, a cell with 1.8 times the atoms changed r²SCAN's binding by 0.025 eV (3%) on average, and by up to 0.08 eV (20%) for a charged dopant in GaAs. In 5, a longer line changed it by 0.016 eV (1%) on average. In 29 random cases, two searches from different seeds, one twice as wide and neither with exchanges of atoms, gave main values within 0.05 eV in 25. For a vacancy and an interstitial in SiC they differed by 0.6 and 0.7 eV (19 and 66%). In 6 cases the energy at some charge differed by over 0.1 eV, so the other charges and the levels are less sure. On 67 bindings in 14 semiconductors, r²SCAN in VASP differed by 0.024 eV (2%) on average, and at most by 0.18 eV (43%), for Cu in InP. That leaves out five in which VASP ended in another spin state, and those in which it gave no value. In 58 tests of r²SCAN, PBEsol and RPBE on small cells, these settings gave forces within 0.5% of those at 600 eV with the default cores.", "doubts": ["Some of these results are doubtful; see the notes after them."], "charge": {"at_the_core": 1, "in_the_perfect_crystal": 1}, "binding_energy_eV": {"r²SCAN": 1.57, "HSE06": 1.61, "dielectric-dependent r²SCAN hybrid": 1.64}, "agreement": "All find attraction. They span 0.07 eV, or 4% of their mean size.", "by_charge": {"+3": {"r²SCAN at the core": "2 In + 1 P at 1.11–2.80 Å from the defect's middle, 0.0 μB, but not stable while the clean core is neutral, so the core itself may hold these carriers", "r²SCAN in the perfect crystal": "4 In at 3.13–3.14 Å from the defect's middle, 0.0 μB, and metastable, as freeing carriers to a band gains 0.08 eV"}, "+2": {"r²SCAN at the core": "2 In at 0.58–2.74 Å from the defect's middle, 1.0 μB, but not stable while the clean core is neutral, so the core itself may hold these carriers", "r²SCAN in the perfect crystal": "4 In at 2.68–2.86 Å from the defect's middle, 1.0 μB, and metastable, as freeing carriers to a band gains 0.20 eV"}, "+1": {"r²SCAN at the core": "2 In + 1 P at 0.63–2.78 Å from the defect's middle, 0.0 μB", "r²SCAN in the perfect crystal": "3 In at 2.16–2.86 Å from the defect's middle, 0.0 μB", "binding_eV": {"r²SCAN": 1.57, "HSE06": 1.61}}, "0": {"r²SCAN at the core": "1 In + 2 P at 1.14–2.63 Å from the defect's middle, 1.0 μB", "r²SCAN in the perfect crystal": "4 In at 2.28–2.29 Å from the defect's middle, 1.0 μB", "binding_eV": {"r²SCAN": 1.69, "HSE06": 1.8}}, "−1": {"r²SCAN at the core": "3 In + 1 P at 1.94–2.52 Å from the defect's middle, 0.0 μB", "r²SCAN in the perfect crystal": "4 In at 2.20–2.21 Å from the defect's middle, 0.0 μB", "binding_eV": {"r²SCAN": 1.82, "HSE06": 1.88}}, "−2": {"r²SCAN at the core": "3 In + 1 P at 1.73–2.65 Å from the defect's middle, 1.0 μB, but not stable while the clean core is neutral, so the core itself may hold these carriers", "r²SCAN in the perfect crystal": "4 In at 2.11 Å from the defect's middle, 1.0 μB, and metastable, as freeing carriers to a band gains 0.55 eV"}, "−3": {"r²SCAN at the core": "3 In + 1 P at 1.86–2.64 Å from the defect's middle, 0.0 μB, but not stable while the clean core is neutral, so the core itself may hold these carriers", "r²SCAN in the perfect crystal": "4 In at 2.02–2.03 Å from the defect's middle, 0.0 μB, and metastable, as freeing carriers to a band gains 1.07 eV"}}, "charge_levels": {"about": "Transitions between the charges that count, in eV above the perfect crystal's valence edge, so with no shallow, hydrogen-like ones. HSE06 has only the charges that r²SCAN makes stable, or nearly so, in or near its gap, at the core or in the crystal. The core's are given only within the window in which the clean core stays neutral, as judged by the clean array's bands and by opening a bond to trap two carriers.", "r²SCAN": {"crystal's_gap": 1.03, "in_the_perfect_crystal": {"+1/−1": 0.76}, "window": [0.25, 0.93], "at_the_core": {"+1/−1": 0.63}, "binding_eV_with_the_Fermi_level_at_the_window's_ends": [1.57, 1.82]}, "HSE06": {"crystal's_gap": 1.36, "in_the_perfect_crystal": {"+3/+1": 0.28, "+1/−1": 1.07}, "window": [0.55, 1.25], "at_the_core": {"+1/−1": 0.93}, "binding_eV_with_the_Fermi_level_at_the_window's_ends": [1.61, 1.88]}}, "by_place": {"about": "r²SCAN's binding at each unlike place that it relaxed, with the charge +1 there and in the perfect crystal.", "columns": ["x from the core's middle (Å)", "y", "the clean site's volume (% over the crystal's)", "nearest atoms", "binding (eV)"], "rows": [[-0.5, 0.3, -3.9, "2 In + 1 P at 0.63–2.78 Å from the defect's middle", 1.57], [-0.5, 0.4, -4.1, "1 In + 1 P at 0.66–2.71 Å from the defect's middle", 1.54], [0.4, -0.3, -3.9, "1 P + 2 In at 2.30–2.76 Å from the defect's middle", 0.96], [-3.7, -0.1, -0.4, "3 In at 2.13–2.63 Å from the defect's middle", 0.93], [-0.4, 0.3, -3.9, "1 In + 1 P at 1.40–1.92 Å from the defect's middle", 0.8], [-10.6, -10.3, 0.0, "2 In at 2.16 Å from the defect's middle", 0.05, "between the dislocations"]]}, "structures_in_r²SCAN": {"about": "Of the main states. Atoms are given in Å from the middle of the defect, with z along the line, and at the core y normal to {111}. The crystal's nearest neighbours are 2.56 Å apart.", "clean_core": {"period_ang": 8.35, "in_8.35_ang_of_line": {"rings_of_3_4_5_or_7_atoms": {"5": 4, "7": 8}, "atoms_without_their_four_usual_neighbours": {"In bonded to 1 In and 3 P": 2, "P bonded to 3 In and 1 P": 2}}, "shortest_and_longest_bonds_ang": {"In–P": [2.52, 2.69], "P–P": [2.26, 2.26], "In–In": [2.95, 2.95]}, "least_and_greatest_bond_angle_deg": [90, 128]}, "at_the_core": {"ang_from_the_core's_middle": 0.6, "clean_site's_Voronoi_volume_percent_over_the_crystal's": -3.9, "clean_site's_neighbours": {"In": 3, "P": 1}, "electron's_potential_energy_at_the_clean_site_over_the_far_atoms'_eV": -0.5, "nearest_atoms": "2 In + 1 P at 0.63–2.78 Å from the defect's middle", "ang_off_its_site": 1.45, "host_atoms_that_moved_over_0.3_bonds": 2, "moment_added_to_the_cell_muB": 0.0, "charge_correction_eV": 0.06, "atoms": ["In -0.15 0.26 -0.55", "P -2.72 -0.33 0.23", "In 2.73 0.37 0.42", "P -0.66 2.86 -0.62", "P 0.58 -0.57 -3.27", "In 0.69 -3.30 -0.50", "In -2.92 -2.83 0.87", "P 2.89 2.92 1.01", "P -1.72 -3.75 -1.16", "In 1.68 3.85 -1.01", "In -1.93 3.79 1.49", "P 1.89 -3.73 1.74", "P 4.20 -0.48 -1.61", "In -4.14 0.53 -1.84"]}, "in_the_perfect_crystal": {"nearest_atoms": "3 In at 2.16–2.86 Å from the defect's middle", "ang_off_its_site": 0.0, "host_atoms_that_moved_over_0.3_bonds": 0, "moment_added_to_the_cell_muB": 0.0, "charge_correction_eV": 0.06, "atoms": ["In -1.04 0.57 -1.80", "In -0.08 -2.16 -0.14", "In 2.70 0.94 -0.03", "In -1.38 0.94 2.35", "P -1.16 3.21 -2.01", "P 1.13 -3.27 1.94", "P -3.56 -0.02 -2.06", "P -2.38 -3.35 -0.02", "P 0.00 -0.02 -4.11", "P 1.17 -3.35 -2.08", "P 3.61 -0.01 2.11", "P 2.40 3.43 0.00", "P -1.20 3.43 2.08", "P 0.02 -0.01 4.20", "P 3.63 -0.02 -2.14", "P -3.67 -0.03 2.08"]}}, "notes_on_the_results": {"doubts": ["This form of the core is metastable, and its atoms have moved, so part of the binding may be its own fall towards a lower form."]}, "run_times": ["r²SCAN relaxation of the host alone in the dipole's cell, with a search for lower electronic states, in our DFT code (576 atoms): 54 s on one H200.", "a search of a defect's sites and shapes, with the learned potential PET-MAD, 2 runs (576 atoms): 159 to 226 s each on 16 vCPUs (AMD EPYC, Intel Xeon).", "r²SCAN relaxation of the defect in the dipole's cell, with a search for lower electronic states, in our DFT code, 46 runs (575 atoms): 53 to 173 s each on one H100.", "relaxations with a learned potential, and not DFT, 23 runs (575 atoms): 4 to 14 s each on one shared H100.", "HSE06 single point of the defect in the dipole's cell, with a search for lower electronic states, in our DFT code, 5 runs (575 atoms): 120 to 127 s each on one H100.", "HSE06 single point of the host alone in the dipole's cell, with a search for lower electronic states, in our DFT code (576 atoms): 109 s on one H200.", "r²SCAN relaxation of carriers that the clean core traps, in the dipole's cell, with a search for lower electronic states, in our DFT code, 3 runs (576 atoms): 59 to 450 s each on one H200.", "r²SCAN relaxation of carriers that the clean core traps, in the dipole's cell, with a search for lower electronic states, in our DFT code (576 atoms): 65 s on one H100.", "HSE06 single point of carriers that the clean core traps, in the dipole's cell, with a search for lower electronic states, in our DFT code, 2 runs (576 atoms): 107 to 114 s each on one H200.", "dielectric-dependent r²SCAN hybrid single point of the defect in the dipole's cell, with a search for lower electronic states, in our DFT code (575 atoms): 165 s on one H100.", "dielectric-dependent r²SCAN hybrid single point of the host alone in the dipole's cell, with a search for lower electronic states, in our DFT code (576 atoms): 151 s on one H100.", "r²SCAN relaxation of the host alone in the perfect supercell, with a search for lower electronic states, in our DFT code (576 atoms): 46 s on one H100.", "r²SCAN relaxation of the defect in the perfect supercell, with a search for lower electronic states, in our DFT code, 29 runs (575 atoms): 47 to 193 s each on one H100.", "HSE06 single point of the defect in the perfect supercell, with a search for lower electronic states, in our DFT code, 4 runs (575 atoms): 118 to 126 s each on one H100.", "HSE06 single point of the host alone in the perfect supercell, with a search for lower electronic states, in our DFT code (576 atoms): 111 s on one H200.", "dielectric-dependent r²SCAN hybrid single point of the defect in the perfect supercell, with a search for lower electronic states, in our DFT code (575 atoms): 163 s on one H100.", "dielectric-dependent r²SCAN hybrid single point of the host alone in the perfect supercell, with a search for lower electronic states, in our DFT code (576 atoms): 148 s on one H200."]}